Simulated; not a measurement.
{"formula": "Zn2Sn2As3P", "space_group": "C2", "property": "point defect", "of": {"defect": "Al on Sn's site"}, "method": {"name": "HSE06 supercell at one k-point, with the atoms held where r²SCAN+rVV10 left them after a search in PBEsol, and corrected for its size", "program": "VASP 6.6.1, with our DFT code for the band gap and the permittivities, and pydefect 0.10.1 for the correction", "known_error": "Only two deep acceptors' levels were checked, which were 0.06 and 0.13 eV deeper than measured."}, "notes": ["Charges from +1 to −1 were calculated, in a supercell of 48 atoms whose images lie 10.8 Å apart. There, at one mean-value k-point, away from Γ, VASP relaxed eight defect structures with PBEsol, and then, with r²SCAN+rVV10, the best at each charge that the defect held. A relaxation stops, often at its first step in the second functional, once it is predicted to gain under 4 meV more in the first or 8 meV in the second, and that gain is counted. One that runs out of steps may have up to 50 meV left. The size correction (after Kumagai and Oba) uses a static permittivity of 14.5 to 15.1 by axis.", "Only the nearest neighbours are listed, so longer bonds may be left out.", "A shallow level's depth isn't the hybrid's own, since the model takes its mass and permittivity from the study in r²SCAN."], "caution": "Some of these results are doubtful; see the notes after them.", "values": {"host_band_gap_eV": 0.97, "stable_charges": [0, -1], "transition_levels": [{"charges": "0/-1", "above_valence_band_eV": 0.02, "below_conduction_band_eV": 0.95, "kind": "shallow acceptor"}]}, "structure": {"cell": {"a": 12.968, "b": 5.792, "c": 5.775, "beta": 116.44}, "sites": [["Zn", "4c", 0.1206, 0, 0.8604], ["Sn", "4c", 0.1244, 0.4877, 0.3776], ["As", "2a", 0, 0.7662, 0], ["As", "4c", 0.2499, 0.7416, 0.7769], ["P", "2b", 0, 0.2252, 0.5]], "relaxed_in": "r²SCAN+rVV10", "starting_structure": "a calculated one from the Open Quantum Materials Database"}, "ground_state": {"method": "r²SCAN+rVV10", "program": "our DFT code", "energy_above_hull_meV_per_atom": 2, "magnetic_order": "none"}, "notes_on_the_results": {"notes": ["VASP then ran HSE06 on two of the defect's structures and on the perfect cell, with the atoms held. Those are the states that were stable in r²SCAN or might become so, and the hybrid hasn't tested any other charge. The valence-band top is the perfect cell's highest level, moved by r²SCAN's step from its k-point to the true top, and the gap of 1.0 eV is HSE06's by our DFT code. These values leave out spin–orbit coupling, which narrows the ground state's gap by 0.07 eV.", "As the Fermi level rises through the gap, the defect's charge goes from 0 to −1. (0/−1) is shallow: no deeper state of its hole was found, and a hydrogen-like model with a calculated band mass of 0.26 free-electron masses binds it by roughly 0.017 eV. No positive state was found to be stable in the gap.", "Counting from the valence-band top, the study from r²SCAN+rVV10's energies, in the same gap, has (0/−1) shallow, about 0.017 eV from the valence-band top by a hydrogen-like model.", "At a charge of −1, it has 1 P at 2.38 Å and 3 As at 2.46 Å, where Sn had 1 P at 2.54 Å and 3 As at 2.61 Å.", "In HSE06 some of the charge is in a band at a charge of 0, so that state is left out.", "These further numbers aren't settled. A state at a charge of 0 isn't counted, since some of the charge is in a band. If it is counted, then by HSE06's own states, at 0 and −1, (0/−1) lies 0.04 eV above the valence-band top. The energy of so spread a hole depends on the cell. At its one k-point, the perfect crystal's highest filled level lies 0.23 eV below the valence-band top, and the hole gains up to 0.11 eV by exchange with itself.", "The remaining notes are on the crystal's structure and ground state.", "At its size, the gap in r²SCAN+rVV10 is typically 20 to 40% too narrow, by our tests, and can be under half the real one."]}, "run_times": {"this_property": ["Our DFT code, r²SCAN single point, 2 runs (8 atoms): 11 s (48 k-points) and 22 s (200 k-points) on 4 vCPUs (AMD EPYC).", "Our DFT code, r²SCAN single point with band energies (8 atoms, 135 k-points, bands at 172 k-points): 15 s on 16 vCPUs (AMD EPYC).", "Our DFT code, r²SCAN single point with band energies, 2 runs (8 atoms): 12 s (5×5×5 k-mesh, bands at 4 k-points) and 19 s (135 k-points, bands at 5 k-points) on 4 vCPUs (AMD EPYC).", "Our DFT code, HSE06 single point with band energies (8 atoms, 75 k-points, bands at 3 k-points): 1.9 min on 16 vCPUs (AMD EPYC).", "Our DFT code, r²SCAN DFPT Γ-point phonons, permittivity and Born charges with their ground state (8 atoms, 200 k-points, further k-points of its own for the field's response): 3.7 min on 16 vCPUs (AMD EPYC).", "pydefect, finite-size charge corrections, 8 runs: 2 to 3 s each on 4 vCPUs, summing to 19 s.", "Its runs, timed or not, include those on the perfect crystal, and the semilocal search for the defect's structures."]}}